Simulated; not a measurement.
{"formula": "Ca2Fe3O8", "space_group": "P-1", "property": "effective masses", "method": {"name": "r²SCAN+U without spin–orbit coupling or phonons, as the bare bands' conductivity masses, averaged over each edge's carriers at 300 K", "program": "The DFT code and BoltzTraP2 26.3.1"}, "notes": ["A carrier's mass is the harmonic mean over directions.", "The distance to the next band is the least at one k-point, among the states within 0.1 eV of the edge.", "The moments are held in their order, which a real crystal may have lost at 300 K. Another order, even of nearly the same energy, can halve or double a heavy mass.", "Values are capped at 50 mₑ. A heavier mass is only rough, and the interpolation's noise can make it far too light.", "These masses can depend strongly on the U, and with the same U two codes differed by a quarter in one of our tests. Real carriers in such a crystal may hop as small polarons, which are left out.", "The remaining notes are on the crystal's structure and ground state.", "In our tests on oxides, the gap in r²SCAN with a U missed measured ones by 0.5 eV on average, and was about as often too wide as too narrow.", "r²SCAN+U can choose the wrong magnetic order, or give one to a crystal that really has none."], "caution": "Some of these results are doubtful; see the notes after them.", "values": {"electron_mass_mₑ": 3.1, "electron_masses_by_direction_mₑ": {"at 16° from c": 1.3, "at 3° from a": 5.9, "at 2° from the normal to the ac plane": "over 50"}, "electron_density_of_states_mass_mₑ": 4.3, "effective_density_of_conduction_states_at_300_K_per_cm3": 2.2e+20, "distance_to_the_next_conduction_band_of_its_spin_eV": 0.14, "hole_mass_mₑ": 5.0, "hole_masses_by_direction_mₑ": {"at 3° from a": 1.9, "at 16° from c": 24, "at 5° from the normal to the ac plane": "over 50"}, "hole_density_of_states_mass_mₑ": 6.7, "effective_density_of_valence_states_at_300_K_per_cm3": 4.3e+20, "distance_to_the_next_valence_band_of_its_spin_eV": 0.27}, "structure": {"cell": {"a": 4.946, "b": 6.237, "c": 6.28, "alpha": 118.71, "beta": 107.32, "gamma": 93.69}, "sites": [["Ca", "2i", 0.1603, 0.7292, 0.4462], ["Fe", "1a", 0, 0, 0], ["Fe", "2i", 0.4898, 0.288, 0.0242], ["O", "2i", 0.0971, 0.1014, 0.7905], ["O", "2i", 0.1312, 0.6707, 0.7983], ["O", "2i", 0.3872, 0.1674, 0.2171], ["O", "2i", 0.4591, 0.6433, 0.211]], "relaxed_in": "r²SCAN+U (U = 2.5 eV on Fe)", "starting_structure": "a calculated one from the Materials Project"}, "ground_state": {"method": "r²SCAN+U", "program": "dft", "energy_above_hull_meV_per_atom": 40, "magnetic_order": "antiferromagnetic"}, "notes_on_the_results": {"notes": ["Electrons: 1.27 mₑ at 16° from c, 5.92 at 3° from a and 78 at 2° from the normal to the ac plane, with a harmonic mean of 3.09. Their density-of-states mass, with all bands and valleys, is 4.29 mₑ. At the edge's own wavevector, the next band of its spin lies 0.29 eV higher. Among the states within 0.1 eV of the edge, that vertical distance falls to about 0.14 eV.", "Holes: 1.86 mₑ at 3° from a, 23.6 at 16° from c and 53 at 5° from the normal to the ac plane, with a harmonic mean of 5.01. Their density-of-states mass, with all bands and valleys, is 6.69 mₑ. At the edge's own wavevector, the next band of its spin lies 0.35 eV lower. Among the states within 0.1 eV of the edge, that vertical distance falls to about 0.27 eV.", "The gap of these bands, 1.00 eV, is well under HSE06's, 2.11, but HSE06 can overstate the gaps of such compounds, so either may be the nearer.", "The magnetic cell is twice as large as the crystal's primitive cell. That folds the bands, so the next band can be the same one, brought from another wavevector."], "on_the_method": {"known_error": "We have no test on magnets or on bands as narrow as its electrons' and holes', whose masses depend strongly on the functional and the U, and whose real carriers often hop as small polarons."}}, "run_times": {"this_property": ["r²SCAN+U single point with band energies, 6 runs (26 atoms, 140 k-points, spin-polarised): from 29 s (bands at 1 k-point) to 82 s (bands at 320 k-points) on 16 vCPUs (AMD EPYC), summing to 6.4 min.", "BoltzTraP2, band interpolation and Boltzmann transport (26 atoms, 10 bands, 510 irreducible k-points): 10 s on 4 vCPUs (AMD EPYC).", "Together these used 1.7 vCPU-hours."]}}